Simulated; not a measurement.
{"material": "amorphous Ge₀.₆Al₀.₄O₁.₃₁N₀.₃₃ on 4H-SiC", "family": "amorphous insulators on GaN and silicon carbide", "design": {"channel": "4H-SiC", "host": "Ge", "guest": "Al", "share": 0.4, "nitrogen": 0.2}, "what": "one periodic stack of amorphous Ge₀.₆Al₀.₄O₁.₃₁N₀.₃₃ and 4H-SiC(0001), with two interfaces", "formula": "Al17C120Ge26H24N17O64Si120", "method": "Quenched from the melt with the learned potential PET-MAD, and partly relaxed in r²SCAN with the channel's inner planes held. The barriers use this stack's line-up, HSE06 edges for the channel, and dielectric-dependent PBE0 edges for the vibrating glass. The channel is two mirrored halves, whose backs are capped with hydrogen and face each other across a gap.", "check_against_measurements": {"summary": "Barriers for holes were compared with 18 photoemission values from three groups, mostly of simple oxides on GaN. A change of insulator within one group's values was 0.63 eV off, against 1.03 eV for predicting no change, but among the metal oxides alone it was hardly better than predicting no change. Barriers for electrons failed the same check (1.6 eV off, no better than no change), and oxynitrides, the interface's own dipole and the other properties are unchecked.", "properties": {"barrier for holes": {"bar": "missed, with an error in a change of 0.63 eV, where 0.5 was allowed and predicting no change gives 1.03", "least_change_taken_as_resolved": "0.65 eV"}}, "failed": {"barrier for electrons": "an error in a change of 1.63 eV, against a bar of 0.50 and 1.60 for predicting no change"}}, "known_limit": "Against 12 measured cases on GaN and SiC, ten of this method's conduction edges were within about 0.8 eV, as often high as low. MgO's was about 3 eV too low, and that of an oxide of Al and Ti 1.5 eV too high. So a change in the barrier for electrons between insulators was no better than predicting none.", "caveats": ["By our own rule, a cell is partly crystallised if its cations' strongest Bragg peak is over half a perfect crystal's. Glassy ones have 0.15 to 0.4 of it, and some lie between.", "The hybrid's gaps of these glasses can miss those of real films by about 2 eV either way. Silica's is 9.9 eV against a measured 8.9 (Afanas'ev and Stesmans, 2000), and MgO's barriers on GaN are 2.3 eV for holes and 0.1 for electrons, against a measured 1.2 and 2.8 (Supardan and colleagues, 2019)."], "quench_ps": 13.8, "partly_crystallised": false, "strongest_bragg_peak_of_the_cations": 0.225, "barriers_ev": {"electrons": -0.18, "holes": 2.559}, "r2scan_gap_at_one_k_point_ev": 2.12, "largest_force_left_ev_angstrom": 0.04, "structure_from_learned_potential": {"lattice_angstrom": [[9.228, 5.328, 0.0], [-9.228, 5.328, 0.0], [0.0, 0.0, 45.142]], "sites_fractional": [["Si", 0.0045, 0.5097, 0.6063], ["Si", 0.1675, 0.8352, 0.6068], ["Si", 0.0029, 0.006, 0.6066], ["Si", 0.1648, 0.3368, 0.6075], ["Si", 0.3335, 0.6692, 0.6067], ["Si", 0.3359, 0.169, 0.6066], ["Si", 0.5015, 0.5029, 0.607], ["Si", 0.6661, 0.8392, 0.607], ["Si", 0.5001, 0.0034, 0.6093], ["Si", 0.6676, 0.338, 0.6051], ["Si", 0.8346, 0.6748, 0.6094], ["Si", 0.8336, 0.1767, 0.6069], ["C", 0.1694, 0.6712, 0.5923], ["C", 0.3341, 0.0013, 0.5935], ["C", 0.1686, 0.1712, 0.5934], ["C", 0.3338, 0.5019, 0.5937], ["C", 0.4994, 0.8373, 0.5937], ["C", 0.501, 0.3362, 0.5925], ["C", 0.6674, 0.6709, 0.5937], ["C", 0.8356, 0.0077, 0.5937], ["C", 0.6647, 0.1691, 0.593], ["C", 0.8347, 0.5065, 0.5936], ["C", 0.0016, 0.8379, 0.5932], ["C", 0.0012, 0.3397, 0.5927], ["Si", 0.1671, 0.6673, 0.551], ["Si", 0.3335, 0.9999, 0.5517], ["Si", 0.1667, 0.1672, 0.5514], ["Si", 0.3334, 0.5002, 0.5516], ["Si", 0.4997, 0.8341, 0.5517], ["Si", 0.5001, 0.3337, 0.551], ["Si", 0.667, 0.6673, 0.5518], ["Si", 0.8339, 0.0015, 0.5516], ["Si", 0.6658, 0.1665, 0.5513], ["Si", 0.8336, 0.5015, 0.5515], ["Si", 0.0, 0.8339, 0.5516], ["Si", 0.0002, 0.3343, 0.5512], ["C", 0.1667, 0.5, 0.5375], ["C", 0.3333, 0.8333, 0.5375], ["C", 0.1667, 1.0, 0.5375], ["C", 0.3333, 0.3333, 0.5375], ["C", 0.5, 0.6667, 0.5375], ["C", 0.5, 0.1667, 0.5375], ["C", 0.6667, 0.5, 0.5375], ["C", 0.8333, 0.8333, 0.5375], ["C", 0.6667, 1.0, 0.5375], ["C", 0.8333, 0.3333, 0.5375], ["C", 0.0, 0.6667, 0.5375], ["C", 0.0, 0.1667, 0.5375], ["Si", 0.1667, 0.5, 0.4955], ["Si", 0.3333, 0.8333, 0.4955], ["Si", 0.1667, 1.0, 0.4955], ["Si", 0.3333, 0.3333, 0.4955], ["Si", 0.5, 0.6667, 0.4955], ["Si", 0.5, 0.1667, 0.4955], ["Si", 0.6667, 0.5, 0.4955], ["Si", 0.8333, 0.8333, 0.4955], ["Si", 0.6667, 1.0, 0.4955], ["Si", 0.8333, 0.3333, 0.4955], ["Si", 0.0, 0.6667, 0.4955], ["Si", 0.0, 0.1667, 0.4955], ["C", 0.1667, 0.6667, 0.4815], ["C", 0.3333, 0.0, 0.4815], ["C", 0.1667, 0.1667, 0.4815], ["C", 0.3333, 0.5, 0.4815], ["C", 0.5, 0.8333, 0.4815], ["C", 0.5, 0.3333, 0.4815], ["C", 0.6667, 0.6667, 0.4815], ["C", 0.8333, 0.0, 0.4815], ["C", 0.6667, 0.1667, 0.4815], ["C", 0.8333, 0.5, 0.4815], ["C", 0.0, 0.8333, 0.4815], ["C", 0.0, 0.3333, 0.4815], ["Si", 0.1667, 0.6667, 0.4397], ["Si", 0.3333, 0.0, 0.4397], ["Si", 0.1667, 0.1667, 0.4397], ["Si", 0.3333, 0.5, 0.4397], ["Si", 0.5, 0.8333, 0.4397], ["Si", 0.5, 0.3333, 0.4397], ["Si", 0.6667, 0.6667, 0.4397], ["Si", 0.8333, 0.0, 0.4397], ["Si", 0.6667, 0.1667, 0.4397], ["Si", 0.8333, 0.5, 0.4397], ["Si", 0.0, 0.8333, 0.4397], ["Si", 0.0, 0.3333, 0.4397], ["C", 1.0, 0.5, 0.4259], ["C", 0.1667, 0.8333, 0.4259], ["C", 0.0, 0.0, 0.4259], ["C", 0.1667, 0.3333, 0.4259], ["C", 0.3333, 0.6667, 0.4259], ["C", 0.3333, 0.1667, 0.4259], ["C", 0.5, 0.5, 0.4259], ["C", 0.6667, 0.8333, 0.4259], ["C", 0.5, 1.0, 0.4259], ["C", 0.6667, 0.3333, 0.4259], ["C", 0.8333, 0.6667, 0.4259], ["C", 0.8333, 0.1667, 0.4259], ["Si", 1.0, 0.5, 0.384], ["Si", 0.1667, 0.8333, 0.384], ["Si", 0.0, 0.0, 0.384], ["Si", 0.1667, 0.3333, 0.384], ["Si", 0.3333, 0.6667, 0.384], ["Si", 0.3333, 0.1667, 0.384], ["Si", 0.5, 0.5, 0.384], ["Si", 0.6667, 0.8333, 0.384], ["Si", 0.5, 1.0, 0.384], ["Si", 0.6667, 0.3333, 0.384], ["Si", 0.8333, 0.6667, 0.384], ["Si", 0.8333, 0.1667, 0.384], ["C", 0.1667, 0.6667, 0.37], ["C", 0.3333, 0.0, 0.37], ["C", 0.1667, 0.1667, 0.37], ["C", 0.3333, 0.5, 0.37], ["C", 0.5, 0.8333, 0.37], ["C", 0.5, 0.3333, 0.37], ["C", 0.6667, 0.6667, 0.37], ["C", 0.8333, 0.0, 0.37], ["C", 0.6667, 0.1667, 0.37], ["C", 0.8333, 0.5, 0.37], ["C", 0.0, 0.8333, 0.37], ["C", 0.0, 0.3333, 0.37], ["H", 0.1667, 0.6667, 0.3463], ["H", 0.3333, 0.0, 0.3463], ["H", 0.1667, 0.1667, 0.3463], ["H", 0.3333, 0.5, 0.3463], ["H", 0.5, 0.8333, 0.3463], ["H", 0.5, 0.3333, 0.3463], ["H", 0.6667, 0.6667, 0.3463], ["H", 0.8333, 0.0, 0.3463], ["H", 0.6667, 0.1667, 0.3463], ["H", 0.8333, 0.5, 0.3463], ["H", 0.0, 0.8333, 0.3463], ["H", 0.0, 0.3333, 0.3463], ["Si", 0.9984, 0.5068, 0.9997], ["Si", 0.1692, 0.8379, 0.9987], ["Si", 0.0004, 0.0078, 0.0005], ["Si", 0.1642, 0.3346, 0.0002], ["Si", 0.3267, 0.6607, 0.9977], ["Si", 0.33, 0.1659, 0.0002], ["Si", 0.4972, 0.4971, 0.9997], ["Si", 0.6681, 0.8356, 0.9994], ["Si", 0.5012, 0.0006, 0.0006], ["Si", 0.6631, 0.333, 0.0003], ["Si", 0.8327, 0.6694, 0.0005], ["Si", 0.8333, 0.167, 0.9994], ["C", 0.1659, 0.6699, 0.0135], ["C", 0.3336, 0.0009, 0.0137], ["C", 0.1661, 0.1701, 0.0145], ["C", 0.3315, 0.4991, 0.0136], ["C", 0.4972, 0.8297, 0.0126], ["C", 0.4971, 0.3318, 0.0147], ["C", 0.6647, 0.6673, 0.0133], ["C", 0.8327, 0.0023, 0.0146], ["C", 0.6685, 0.1684, 0.0139], ["C", 0.8316, 0.5014, 0.0138], ["C", 0.0016, 0.8388, 0.0136], ["C", 0.9979, 0.3371, 0.0131], ["Si", 0.1668, 0.6676, 0.0553], ["Si", 0.3331, 0.9998, 0.0556], ["Si", 0.1668, 0.1675, 0.056], ["Si", 0.3331, 0.4999, 0.0554], ["Si", 0.4991, 0.8319, 0.055], ["Si", 0.4992, 0.3329, 0.0559], ["Si", 0.6662, 0.6669, 0.0554], ["Si", 0.8331, 0.0003, 0.0559], ["Si", 0.6673, 0.167, 0.0557], ["Si", 0.8333, 0.5002, 0.0557], ["Si", 0.0006, 0.8346, 0.0554], ["Si", 0.9994, 0.3341, 0.0555], ["C", 0.1667, 0.5, 0.0696], ["C", 0.3333, 0.8333, 0.0696], ["C", 0.1667, 1.0, 0.0696], ["C", 0.3333, 0.3333, 0.0696], ["C", 0.5, 0.6667, 0.0696], ["C", 0.5, 0.1667, 0.0696], ["C", 0.6667, 0.5, 0.0696], ["C", 0.8333, 0.8333, 0.0696], ["C", 0.6667, 1.0, 0.0696], ["C", 0.8333, 0.3333, 0.0696], ["C", 0.0, 0.6667, 0.0696], ["C", 0.0, 0.1667, 0.0696], ["Si", 0.1667, 0.5, 0.1116], ["Si", 0.3333, 0.8333, 0.1116], ["Si", 0.1667, 1.0, 0.1116], ["Si", 0.3333, 0.3333, 0.1116], ["Si", 0.5, 0.6667, 0.1116], ["Si", 0.5, 0.1667, 0.1116], ["Si", 0.6667, 0.5, 0.1116], ["Si", 0.8333, 0.8333, 0.1116], ["Si", 0.6667, 1.0, 0.1116], ["Si", 0.8333, 0.3333, 0.1116], ["Si", 0.0, 0.6667, 0.1116], ["Si", 0.0, 0.1667, 0.1116], ["C", 0.1667, 0.6667, 0.1255], ["C", 0.3333, 0.0, 0.1255], ["C", 0.1667, 0.1667, 0.1255], ["C", 0.3333, 0.5, 0.1255], ["C", 0.5, 0.8333, 0.1255], ["C", 0.5, 0.3333, 0.1255], ["C", 0.6667, 0.6667, 0.1255], ["C", 0.8333, 0.0, 0.1255], ["C", 0.6667, 0.1667, 0.1255], ["C", 0.8333, 0.5, 0.1255], ["C", 0.0, 0.8333, 0.1255], ["C", 0.0, 0.3333, 0.1255], ["Si", 0.1667, 0.6667, 0.1673], ["Si", 0.3333, 0.0, 0.1673], ["Si", 0.1667, 0.1667, 0.1673], ["Si", 0.3333, 0.5, 0.1673], ["Si", 0.5, 0.8333, 0.1673], ["Si", 0.5, 0.3333, 0.1673], ["Si", 0.6667, 0.6667, 0.1673], ["Si", 0.8333, 0.0, 0.1673], ["Si", 0.6667, 0.1667, 0.1673], ["Si", 0.8333, 0.5, 0.1673], ["Si", 0.0, 0.8333, 0.1673], ["Si", 0.0, 0.3333, 0.1673], ["C", 1.0, 0.5, 0.1812], ["C", 0.1667, 0.8333, 0.1812], ["C", 0.0, 0.0, 0.1812], ["C", 0.1667, 0.3333, 0.1812], ["C", 0.3333, 0.6667, 0.1812], ["C", 0.3333, 0.1667, 0.1812], ["C", 0.5, 0.5, 0.1812], ["C", 0.6667, 0.8333, 0.1812], ["C", 0.5, 1.0, 0.1812], ["C", 0.6667, 0.3333, 0.1812], ["C", 0.8333, 0.6667, 0.1812], ["C", 0.8333, 0.1667, 0.1812], ["Si", 1.0, 0.5, 0.2231], ["Si", 0.1667, 0.8333, 0.2231], ["Si", 0.0, 0.0, 0.2231], ["Si", 0.1667, 0.3333, 0.2231], ["Si", 0.3333, 0.6667, 0.2231], ["Si", 0.3333, 0.1667, 0.2231], ["Si", 0.5, 0.5, 0.2231], ["Si", 0.6667, 0.8333, 0.2231], ["Si", 0.5, 1.0, 0.2231], ["Si", 0.6667, 0.3333, 0.2231], ["Si", 0.8333, 0.6667, 0.2231], ["Si", 0.8333, 0.1667, 0.2231], ["C", 0.1667, 0.6667, 0.2371], ["C", 0.3333, 0.0, 0.2371], ["C", 0.1667, 0.1667, 0.2371], ["C", 0.3333, 0.5, 0.2371], ["C", 0.5, 0.8333, 0.2371], ["C", 0.5, 0.3333, 0.2371], ["C", 0.6667, 0.6667, 0.2371], ["C", 0.8333, 0.0, 0.2371], ["C", 0.6667, 0.1667, 0.2371], ["C", 0.8333, 0.5, 0.2371], ["C", 0.0, 0.8333, 0.2371], ["C", 0.0, 0.3333, 0.2371], ["H", 0.1667, 0.6667, 0.2608], ["H", 0.3333, 0.0, 0.2608], ["H", 0.1667, 0.1667, 0.2608], ["H", 0.3333, 0.5, 0.2608], ["H", 0.5, 0.8333, 0.2608], ["H", 0.5, 0.3333, 0.2608], ["H", 0.6667, 0.6667, 0.2608], ["H", 0.8333, 0.0, 0.2608], ["H", 0.6667, 0.1667, 0.2608], ["H", 0.8333, 0.5, 0.2608], ["H", 0.0, 0.8333, 0.2608], ["H", 0.0, 0.3333, 0.2608], ["O", 0.2781, 0.5953, 0.7949], ["O", 0.0184, 0.3162, 0.8039], ["O", 0.1638, 0.4887, 0.6928], ["Al", 0.0812, 0.7067, 0.8327], ["O", 0.3323, 0.2522, 0.7485], ["Ge", 0.7742, 0.4067, 0.8445], ["O", 0.7509, 0.3243, 0.8081], ["O", 0.6693, 0.3453, 0.6431], ["O", 0.1639, 0.8211, 0.6434], ["O", 0.1008, 0.8304, 0.8596], ["Al", 0.0106, 0.4864, 0.7184], ["N", 0.0016, 0.8753, 0.9214], ["N", 0.328, 0.1656, 0.962], ["O", 0.3274, 0.0442, 0.9081], ["O", 0.0638, 0.3798, 0.7408], ["Al", 0.2365, 0.8926, 0.7129], ["O", 0.7486, 0.0294, 0.8602], ["O", 0.1497, 0.3347, 0.6433], ["O", 0.296, 0.6247, 0.9628], ["N", 0.8154, 0.7913, 0.867], ["O", 0.4747, 0.3008, 0.8032], ["O", 0.5912, 0.5895, 0.8389], ["N", 0.8448, 0.6996, 0.647], ["Al", 0.4675, 0.2264, 0.8811], ["O", 0.8353, 0.1531, 0.9624], ["O", 0.9546, 0.1664, 0.6939], ["O", 0.9536, 0.622, 0.906], ["Ge", 0.8981, 0.6355, 0.7679], ["Ge", 0.6169, 0.9717, 0.7464], ["Ge", 0.1726, 0.2308, 0.8764], ["Al", 0.3644, 0.6941, 0.8969], ["Ge", 0.9458, 0.2968, 0.7695], ["N", 0.3427, 0.1708, 0.6444], ["Ge", 0.6345, 0.348, 0.7838], ["O", 0.4768, 0.8418, 0.9202], ["Al", 0.4461, 0.9753, 0.9021], ["O", 0.6803, 0.6729, 0.915], ["O", 0.8551, 0.0239, 0.9139], ["Ge", 0.8066, 0.1745, 0.7106], ["Ge", 0.9982, 0.1715, 0.9381], ["O", 0.1052, 0.5601, 0.8419], ["O", 0.6015, 0.3733, 0.8556], ["O", 0.3012, 0.3777, 0.8122], ["O", 0.7244, 0.5445, 0.784], ["Ge", 0.9646, 0.9166, 0.7174], ["Ge", 0.0426, 0.4336, 0.8822], ["Ge", 0.8431, 0.364, 0.6596], ["Al", 0.6165, 0.6513, 0.8793], ["Al", 0.4531, 0.2362, 0.7257], ["O", 0.5372, 0.3618, 0.6969], ["Ge", 0.9977, 0.6946, 0.9434], ["O", 0.0296, 0.7428, 0.7952], ["O", 0.0062, 0.007, 0.644], ["O", 0.0405, 0.0678, 0.8608], ["Al", 0.1399, 0.488, 0.9435], ["O", 0.5967, 0.2635, 0.7504], ["N", 0.7915, 0.1493, 0.7525], ["Al", 0.775, 0.6984, 0.8298], ["O", 0.3954, 0.0645, 0.7055], ["O", 0.3263, 0.663, 0.6429], ["O", 0.1807, 0.5784, 0.9073], ["Al", 0.7178, 0.1536, 0.879], ["O", 0.8103, 0.8663, 0.6975], ["O", 0.5047, 0.0085, 0.6451], ["Al", 0.4611, 0.4005, 0.8349], ["N", 0.8501, 0.3447, 0.8718], ["O", 0.5169, 0.0056, 0.965], ["N", 0.686, 0.8503, 0.9612], ["Al", 0.1755, 0.078, 0.667], ["Ge", 0.8652, 0.9801, 0.875], ["Ge", 0.4899, 0.334, 0.6608], ["O", 0.6765, 0.8523, 0.6425], ["O", 0.4385, 0.8828, 0.7609], ["Ge", 0.3855, 0.7815, 0.7946], ["O", 0.0116, 0.0357, 0.9641], ["Ge", 0.1942, 0.6404, 0.6688], ["O", 0.4402, 0.6062, 0.881], ["O", 0.319, 0.8066, 0.6912], ["O", 0.1822, 0.8784, 0.7494], ["Ge", 0.9688, 0.7782, 0.8863], ["O", 0.6529, 0.8348, 0.7593], ["N", 0.8413, 0.3514, 0.6986], ["O", 0.6484, 0.3303, 0.9644], ["O", 0.9702, 0.0181, 0.749], ["O", 0.5239, 0.3427, 0.9109], ["N", 0.5264, 0.0984, 0.8657], ["Ge", 0.1926, 0.9216, 0.7866], ["O", 0.5273, 0.8724, 0.8207], ["Ge", 0.1978, 0.0095, 0.9381], ["N", 0.151, 0.3746, 0.8618], ["Ge", 0.4337, 0.9393, 0.8429], ["O", 0.6425, 0.1001, 0.915], ["Al", 0.8169, 0.8474, 0.6598], ["O", 0.87, 0.5979, 0.8376], ["N", 0.0051, 0.5269, 0.6448], ["Ge", 0.6376, 0.9754, 0.9429], ["O", 0.0066, 0.5261, 0.9621], ["O", 0.5032, 0.488, 0.6432], ["N", 0.6309, 0.0108, 0.7069], ["O", 0.1828, 0.0694, 0.7969], ["O", 0.2232, 0.2285, 0.6903], ["Al", 0.4797, 0.9788, 0.6828], ["Ge", 0.8248, 0.8738, 0.7686], ["O", 0.3404, 0.2608, 0.8621], ["Ge", 0.4938, 0.3253, 0.948], ["N", 0.0938, 0.9137, 0.6922], ["Al", 0.0061, 0.7346, 0.6667], ["O", 0.8405, 0.8378, 0.8042], ["O", 0.0567, 0.6517, 0.6968], ["O", 0.8298, 0.2056, 0.6428], ["O", 0.9399, 0.5167, 0.7524], ["N", 0.2822, 0.8619, 0.8138], ["O", 0.3503, 0.8238, 0.8737], ["O", 0.8695, 0.7536, 0.7449], ["N", 0.8381, 0.6738, 0.9631], ["O", 0.4912, 0.4771, 0.9638], ["Al", 0.3006, 0.2485, 0.7854], ["O", 0.1571, 0.1909, 0.9151], ["Ge", 0.1234, 0.3097, 0.682], ["Ge", 0.1799, 0.4497, 0.8232], ["Ge", 0.7999, 0.794, 0.9404], ["O", 0.139, 0.3326, 0.9634], ["O", 0.0087, 0.3312, 0.9188], ["N", 0.1696, 0.8431, 0.96]]}, "structure_after_r2scan": {"lattice_angstrom": [[9.228, 5.328, 0.0], [-9.228, 5.328, 0.0], [0.0, 0.0, 45.142]], "sites_fractional": [["Si", 0.0039, 0.5071, 0.6061], ["Si", 0.167, 0.8336, 0.6066], ["Si", 0.0021, 0.0027, 0.6067], ["Si", 0.1642, 0.3334, 0.6073], ["Si", 0.3328, 0.666, 0.6065], ["Si", 0.3351, 0.1659, 0.6065], ["Si", 0.5007, 0.5, 0.6072], ["Si", 0.6658, 0.8364, 0.6072], ["Si", 0.4993, 0.0001, 0.6088], ["Si", 0.6669, 0.3351, 0.605], ["Si", 0.8334, 0.6714, 0.6093], ["Si", 0.833, 0.1737, 0.6067], ["C", 0.169, 0.6693, 0.5924], ["C", 0.3336, 0.9992, 0.5933], ["C", 0.1677, 0.1684, 0.5935], ["C", 0.3333, 0.4992, 0.5937], ["C", 0.4991, 0.8343, 0.5938], ["C", 0.5006, 0.3341, 0.5927], ["C", 0.6662, 0.6682, 0.5938], ["C", 0.8351, 0.0053, 0.594], ["C", 0.6641, 0.1667, 0.593], ["C", 0.834, 0.5034, 0.5936], ["C", 0.0005, 0.8353, 0.5931], ["C", 0.001, 0.3375, 0.5928], ["Si", 0.167, 0.667, 0.5509], ["Si", 0.3333, 0.9994, 0.5515], ["Si", 0.1666, 0.1666, 0.5514], ["Si", 0.3334, 0.4997, 0.5515], ["Si", 0.4997, 0.8335, 0.5517], ["Si", 0.5001, 0.3333, 0.551], ["Si", 0.6667, 0.6668, 0.5518], ["Si", 0.8339, 0.0011, 0.5516], ["Si", 0.6656, 0.166, 0.5512], ["Si", 0.8335, 0.501, 0.5514], ["Si", 0.9999, 0.8335, 0.5515], ["Si", 0.0002, 0.334, 0.5512], ["C", 0.1667, 0.5, 0.5375], ["C", 0.3333, 0.8333, 0.5375], ["C", 0.1667, 1.0, 0.5375], ["C", 0.3333, 0.3333, 0.5375], ["C", 0.5, 0.6667, 0.5375], ["C", 0.5, 0.1667, 0.5375], ["C", 0.6667, 0.5, 0.5375], ["C", 0.8333, 0.8333, 0.5375], ["C", 0.6667, 1.0, 0.5375], ["C", 0.8333, 0.3333, 0.5375], ["C", 0.0, 0.6667, 0.5375], ["C", 0.0, 0.1667, 0.5375], ["Si", 0.1667, 0.5, 0.4955], ["Si", 0.3333, 0.8333, 0.4955], ["Si", 0.1667, 1.0, 0.4955], ["Si", 0.3333, 0.3333, 0.4955], ["Si", 0.5, 0.6667, 0.4955], ["Si", 0.5, 0.1667, 0.4955], ["Si", 0.6667, 0.5, 0.4955], ["Si", 0.8333, 0.8333, 0.4955], ["Si", 0.6667, 1.0, 0.4955], ["Si", 0.8333, 0.3333, 0.4955], ["Si", 0.0, 0.6667, 0.4955], ["Si", 0.0, 0.1667, 0.4955], ["C", 0.1667, 0.6667, 0.4815], ["C", 0.3333, 0.0, 0.4815], ["C", 0.1667, 0.1667, 0.4815], ["C", 0.3333, 0.5, 0.4815], ["C", 0.5, 0.8333, 0.4815], ["C", 0.5, 0.3333, 0.4815], ["C", 0.6667, 0.6667, 0.4815], ["C", 0.8333, 0.0, 0.4815], ["C", 0.6667, 0.1667, 0.4815], ["C", 0.8333, 0.5, 0.4815], ["C", 0.0, 0.8333, 0.4815], ["C", 0.0, 0.3333, 0.4815], ["Si", 0.1667, 0.6667, 0.4397], ["Si", 0.3333, 0.0, 0.4397], ["Si", 0.1667, 0.1667, 0.4397], ["Si", 0.3333, 0.5, 0.4397], ["Si", 0.5, 0.8333, 0.4397], ["Si", 0.5, 0.3333, 0.4397], ["Si", 0.6667, 0.6667, 0.4397], ["Si", 0.8333, 0.0, 0.4397], ["Si", 0.6667, 0.1667, 0.4397], ["Si", 0.8333, 0.5, 0.4397], ["Si", 0.0, 0.8333, 0.4397], ["Si", 0.0, 0.3333, 0.4397], ["C", 1.0, 0.5, 0.4259], ["C", 0.1667, 0.8333, 0.4259], ["C", 0.0, 0.0, 0.4259], ["C", 0.1667, 0.3333, 0.4259], ["C", 0.3333, 0.6667, 0.4259], ["C", 0.3333, 0.1667, 0.4259], ["C", 0.5, 0.5, 0.4259], ["C", 0.6667, 0.8333, 0.4259], ["C", 0.5, 1.0, 0.4259], ["C", 0.6667, 0.3333, 0.4259], ["C", 0.8333, 0.6667, 0.4259], ["C", 0.8333, 0.1667, 0.4259], ["Si", 1.0, 0.5, 0.384], ["Si", 0.1667, 0.8333, 0.384], ["Si", 0.0, 0.0, 0.384], ["Si", 0.1667, 0.3333, 0.384], ["Si", 0.3333, 0.6667, 0.384], ["Si", 0.3333, 0.1667, 0.384], ["Si", 0.5, 0.5, 0.384], ["Si", 0.6667, 0.8333, 0.384], ["Si", 0.5, 1.0, 0.384], ["Si", 0.6667, 0.3333, 0.384], ["Si", 0.8333, 0.6667, 0.384], ["Si", 0.8333, 0.1667, 0.384], ["C", 0.1667, 0.6667, 0.37], ["C", 0.3333, 0.0, 0.37], ["C", 0.1667, 0.1667, 0.37], ["C", 0.3333, 0.5, 0.37], ["C", 0.5, 0.8333, 0.37], ["C", 0.5, 0.3333, 0.37], ["C", 0.6667, 0.6667, 0.37], ["C", 0.8333, 0.0, 0.37], ["C", 0.6667, 0.1667, 0.37], ["C", 0.8333, 0.5, 0.37], ["C", 0.0, 0.8333, 0.37], ["C", 0.0, 0.3333, 0.37], ["H", 0.1667, 0.6667, 0.3463], ["H", 0.3333, 0.0, 0.3463], ["H", 0.1667, 0.1667, 0.3463], ["H", 0.3333, 0.5, 0.3463], ["H", 0.5, 0.8333, 0.3463], ["H", 0.5, 0.3333, 0.3463], ["H", 0.6667, 0.6667, 0.3463], ["H", 0.8333, 0.0, 0.3463], ["H", 0.6667, 0.1667, 0.3463], ["H", 0.8333, 0.5, 0.3463], ["H", 0.0, 0.8333, 0.3463], ["H", 0.0, 0.3333, 0.3463], ["Si", 0.9981, 0.5024, 0.0], ["Si", 0.1695, 0.8335, 0.9995], ["Si", 0.9998, 0.0018, 0.0011], ["Si", 0.1643, 0.331, 0.0005], ["Si", 0.3246, 0.6556, 0.9981], ["Si", 0.3304, 0.162, 1.0], ["Si", 0.4973, 0.4939, 0.9996], ["Si", 0.6671, 0.8323, 0.0003], ["Si", 0.5005, 0.9979, 0.0009], ["Si", 0.664, 0.3303, 0.0002], ["Si", 0.8327, 0.6675, 0.0003], ["Si", 0.8352, 0.1636, 0.9993], ["C", 0.1652, 0.6657, 0.0138], ["C", 0.3339, 0.9985, 0.0139], ["C", 0.1662, 0.1664, 0.0141], ["C", 0.3323, 0.4958, 0.0136], ["C", 0.4958, 0.8269, 0.0127], ["C", 0.4975, 0.3291, 0.0144], ["C", 0.6641, 0.6639, 0.0133], ["C", 0.833, 0.9987, 0.0148], ["C", 0.669, 0.1656, 0.0135], ["C", 0.8315, 0.4989, 0.0134], ["C", 0.0016, 0.8348, 0.0139], ["C", 0.9987, 0.3342, 0.0133], ["Si", 0.1666, 0.6668, 0.0555], ["Si", 0.3332, 0.9995, 0.0557], ["Si", 0.1669, 0.1669, 0.0559], ["Si", 0.3332, 0.4992, 0.0555], ["Si", 0.4987, 0.8313, 0.0552], ["Si", 0.4991, 0.3322, 0.0558], ["Si", 0.6661, 0.6661, 0.0555], ["Si", 0.8332, 0.9998, 0.0561], ["Si", 0.6676, 0.1667, 0.0555], ["Si", 0.8332, 0.4998, 0.0556], ["Si", 0.0005, 0.8338, 0.0556], ["Si", 0.9994, 0.3336, 0.0555], ["C", 0.1667, 0.5, 0.0696], ["C", 0.3333, 0.8333, 0.0696], ["C", 0.1667, 1.0, 0.0696], ["C", 0.3333, 0.3333, 0.0696], ["C", 0.5, 0.6667, 0.0696], ["C", 0.5, 0.1667, 0.0696], ["C", 0.6667, 0.5, 0.0696], ["C", 0.8333, 0.8333, 0.0696], ["C", 0.6667, 1.0, 0.0696], ["C", 0.8333, 0.3333, 0.0696], ["C", 0.0, 0.6667, 0.0696], ["C", 0.0, 0.1667, 0.0696], ["Si", 0.1667, 0.5, 0.1116], ["Si", 0.3333, 0.8333, 0.1116], ["Si", 0.1667, 1.0, 0.1116], ["Si", 0.3333, 0.3333, 0.1116], ["Si", 0.5, 0.6667, 0.1116], ["Si", 0.5, 0.1667, 0.1116], ["Si", 0.6667, 0.5, 0.1116], ["Si", 0.8333, 0.8333, 0.1116], ["Si", 0.6667, 1.0, 0.1116], ["Si", 0.8333, 0.3333, 0.1116], ["Si", 0.0, 0.6667, 0.1116], ["Si", 0.0, 0.1667, 0.1116], ["C", 0.1667, 0.6667, 0.1255], ["C", 0.3333, 0.0, 0.1255], ["C", 0.1667, 0.1667, 0.1255], ["C", 0.3333, 0.5, 0.1255], ["C", 0.5, 0.8333, 0.1255], ["C", 0.5, 0.3333, 0.1255], ["C", 0.6667, 0.6667, 0.1255], ["C", 0.8333, 0.0, 0.1255], ["C", 0.6667, 0.1667, 0.1255], ["C", 0.8333, 0.5, 0.1255], ["C", 0.0, 0.8333, 0.1255], ["C", 0.0, 0.3333, 0.1255], ["Si", 0.1667, 0.6667, 0.1673], ["Si", 0.3333, 0.0, 0.1673], ["Si", 0.1667, 0.1667, 0.1673], ["Si", 0.3333, 0.5, 0.1673], ["Si", 0.5, 0.8333, 0.1673], ["Si", 0.5, 0.3333, 0.1673], ["Si", 0.6667, 0.6667, 0.1673], ["Si", 0.8333, 0.0, 0.1673], ["Si", 0.6667, 0.1667, 0.1673], ["Si", 0.8333, 0.5, 0.1673], ["Si", 0.0, 0.8333, 0.1673], ["Si", 0.0, 0.3333, 0.1673], ["C", 1.0, 0.5, 0.1812], ["C", 0.1667, 0.8333, 0.1812], ["C", 0.0, 0.0, 0.1812], ["C", 0.1667, 0.3333, 0.1812], ["C", 0.3333, 0.6667, 0.1812], ["C", 0.3333, 0.1667, 0.1812], ["C", 0.5, 0.5, 0.1812], ["C", 0.6667, 0.8333, 0.1812], ["C", 0.5, 1.0, 0.1812], ["C", 0.6667, 0.3333, 0.1812], ["C", 0.8333, 0.6667, 0.1812], ["C", 0.8333, 0.1667, 0.1812], ["Si", 1.0, 0.5, 0.2231], ["Si", 0.1667, 0.8333, 0.2231], ["Si", 0.0, 0.0, 0.2231], ["Si", 0.1667, 0.3333, 0.2231], ["Si", 0.3333, 0.6667, 0.2231], ["Si", 0.3333, 0.1667, 0.2231], ["Si", 0.5, 0.5, 0.2231], ["Si", 0.6667, 0.8333, 0.2231], ["Si", 0.5, 1.0, 0.2231], ["Si", 0.6667, 0.3333, 0.2231], ["Si", 0.8333, 0.6667, 0.2231], ["Si", 0.8333, 0.1667, 0.2231], ["C", 0.1667, 0.6667, 0.2371], ["C", 0.3333, 0.0, 0.2371], ["C", 0.1667, 0.1667, 0.2371], ["C", 0.3333, 0.5, 0.2371], ["C", 0.5, 0.8333, 0.2371], ["C", 0.5, 0.3333, 0.2371], ["C", 0.6667, 0.6667, 0.2371], ["C", 0.8333, 0.0, 0.2371], ["C", 0.6667, 0.1667, 0.2371], ["C", 0.8333, 0.5, 0.2371], ["C", 0.0, 0.8333, 0.2371], ["C", 0.0, 0.3333, 0.2371], ["H", 0.1667, 0.6667, 0.2608], ["H", 0.3333, 0.0, 0.2608], ["H", 0.1667, 0.1667, 0.2608], ["H", 0.3333, 0.5, 0.2608], ["H", 0.5, 0.8333, 0.2608], ["H", 0.5, 0.3333, 0.2608], ["H", 0.6667, 0.6667, 0.2608], ["H", 0.8333, 0.0, 0.2608], ["H", 0.6667, 0.1667, 0.2608], ["H", 0.8333, 0.5, 0.2608], ["H", 0.0, 0.8333, 0.2608], ["H", 0.0, 0.3333, 0.2608], ["O", 0.287, 0.5703, 0.7938], ["O", 0.0249, 0.2813, 0.8022], ["O", 0.1614, 0.474, 0.6927], ["Al", 0.0795, 0.6793, 0.8313], ["O", 0.3328, 0.2311, 0.7489], ["Ge", 0.7744, 0.3816, 0.8438], ["O", 0.7511, 0.2996, 0.8075], ["O", 0.6688, 0.3415, 0.6433], ["O", 0.1619, 0.822, 0.6432], ["O", 0.107, 0.8015, 0.859], ["Al", 0.0105, 0.4711, 0.7183], ["N", 0.0178, 0.8633, 0.9202], ["N", 0.3311, 0.1594, 0.9614], ["O", 0.3371, 0.0337, 0.9073], ["O", 0.0612, 0.358, 0.7396], ["Al", 0.2326, 0.874, 0.7125], ["O", 0.7521, 0.0022, 0.861], ["O", 0.1493, 0.3301, 0.6432], ["O", 0.2898, 0.6141, 0.9634], ["N", 0.8213, 0.7651, 0.867], ["O", 0.4805, 0.283, 0.8029], ["O", 0.5935, 0.5656, 0.8398], ["N", 0.8426, 0.692, 0.6471], ["Al", 0.4689, 0.2058, 0.8821], ["O", 0.8445, 0.1505, 0.9628], ["O", 0.95, 0.1517, 0.6929], ["O", 0.9491, 0.6029, 0.907], ["Ge", 0.9005, 0.6196, 0.767], ["Ge", 0.6164, 0.9476, 0.7444], ["Ge", 0.1742, 0.2091, 0.8769], ["Al", 0.3602, 0.6665, 0.8961], ["Ge", 0.9511, 0.2579, 0.7679], ["N", 0.3425, 0.1655, 0.6445], ["Ge", 0.6389, 0.3281, 0.7829], ["O", 0.4499, 0.8121, 0.9216], ["Al", 0.4402, 0.9486, 0.8996], ["O", 0.6805, 0.6856, 0.9153], ["O", 0.8604, 0.9949, 0.9153], ["Ge", 0.8014, 0.1592, 0.7091], ["Ge", 0.9975, 0.1587, 0.9398], ["O", 0.1017, 0.5306, 0.8382], ["O", 0.6026, 0.347, 0.8556], ["O", 0.3041, 0.3542, 0.8131], ["O", 0.7281, 0.5242, 0.7835], ["Ge", 0.9647, 0.9052, 0.7175], ["Ge", 0.0381, 0.4032, 0.8827], ["Ge", 0.8412, 0.3591, 0.6595], ["Al", 0.6191, 0.6295, 0.8801], ["Al", 0.4526, 0.2188, 0.7252], ["O", 0.5339, 0.3481, 0.6969], ["Ge", 0.9988, 0.6903, 0.9436], ["O", 0.0263, 0.7268, 0.7953], ["O", 0.0058, 0.0004, 0.6443], ["O", 0.0443, 0.043, 0.8619], ["Al", 0.1351, 0.4768, 0.9441], ["O", 0.5974, 0.2442, 0.7495], ["N", 0.7876, 0.127, 0.751], ["Al", 0.7763, 0.6738, 0.8297], ["O", 0.3925, 0.0474, 0.7053], ["O", 0.3238, 0.6555, 0.6428], ["O", 0.176, 0.5547, 0.9062], ["Al", 0.7155, 0.1253, 0.8782], ["O", 0.8094, 0.8554, 0.6981], ["O", 0.5029, 0.0025, 0.6447], ["Al", 0.4639, 0.3771, 0.8354], ["N", 0.8479, 0.3175, 0.8712], ["O", 0.5102, 0.9983, 0.9649], ["N", 0.6815, 0.843, 0.962], ["Al", 0.1754, 0.0633, 0.6668], ["Ge", 0.8684, 0.9523, 0.8759], ["Ge", 0.4885, 0.3278, 0.6607], ["O", 0.6777, 0.8472, 0.6428], ["O", 0.4394, 0.8602, 0.7596], ["Ge", 0.3877, 0.7567, 0.793], ["O", 0.0068, 0.019, 0.9641], ["Ge", 0.1919, 0.6254, 0.669], ["O", 0.4399, 0.5787, 0.8819], ["O", 0.3177, 0.7912, 0.6909], ["O", 0.1816, 0.8554, 0.7493], ["Ge", 0.9779, 0.7592, 0.8859], ["O", 0.6526, 0.8129, 0.7582], ["N", 0.8398, 0.339, 0.6984], ["O", 0.6499, 0.3278, 0.9641], ["O", 0.9711, 0.0013, 0.7505], ["O", 0.5255, 0.3344, 0.9103], ["N", 0.5253, 0.0742, 0.8646], ["Ge", 0.1945, 0.8998, 0.7863], ["O", 0.5305, 0.8517, 0.8189], ["Ge", 0.2061, 0.9999, 0.9379], ["N", 0.147, 0.3485, 0.8613], ["Ge", 0.4352, 0.9171, 0.8409], ["O", 0.6358, 0.0636, 0.9136], ["Al", 0.8171, 0.8405, 0.6601], ["O", 0.8707, 0.5721, 0.8369], ["N", 0.0043, 0.5253, 0.6452], ["Ge", 0.6079, 0.9404, 0.9434], ["O", 0.0045, 0.5183, 0.9623], ["O", 0.5014, 0.4823, 0.6436], ["N", 0.6273, 0.9938, 0.7055], ["O", 0.1919, 0.0497, 0.7978], ["O", 0.2178, 0.2127, 0.6905], ["Al", 0.4758, 0.9636, 0.6818], ["Ge", 0.8231, 0.8524, 0.7689], ["O", 0.3419, 0.2386, 0.8626], ["Ge", 0.4957, 0.3218, 0.9477], ["N", 0.0921, 0.9002, 0.6925], ["Al", 0.0035, 0.7185, 0.6656], ["O", 0.8324, 0.8154, 0.8047], ["O", 0.0564, 0.6391, 0.6967], ["O", 0.8302, 0.203, 0.6427], ["O", 0.9519, 0.5083, 0.7522], ["N", 0.2826, 0.8344, 0.8124], ["O", 0.3573, 0.7985, 0.8717], ["O", 0.8692, 0.7378, 0.7446], ["N", 0.8412, 0.6779, 0.9626], ["O", 0.4902, 0.472, 0.9634], ["Al", 0.3056, 0.2284, 0.7858], ["O", 0.1575, 0.1775, 0.9157], ["Ge", 0.1198, 0.2942, 0.6813], ["Ge", 0.1802, 0.424, 0.8225], ["Ge", 0.8089, 0.8051, 0.94], ["O", 0.14, 0.3239, 0.9634], ["O", 0.0026, 0.311, 0.9189], ["N", 0.1723, 0.8359, 0.9608]]}, "definitions": "The barrier for holes is the channel's valence edge less the insulator's, and that for electrons is the insulator's conduction edge less the channel's. By our own rule, the glass's valence edge passes over one filled level for every 20 anions, which in oxides usually puts it 0.2 to 0.7 eV under the highest, and with nitrogen can put it further. Its conduction edge passes over up to as many empty levels that are spread over fewer than ten atoms.", "run_times": ["r²SCAN and HSE06 on the channel's crystal (8 atoms): 8 s on 16 vCPUs (Intel Xeon).", "melt, quench and vibrations of the glass with PET-MAD, 6 runs (119 atoms): 2,184 to 2,567 s each on 4 vCPUs (AMD EPYC).", "r²SCAN relaxation of the glass in the DFT code, 6 runs (119 atoms): 237 to 521 s each on 16 vCPUs (Intel Xeon).", "levels of the glass in the DFT code, once with HSE06 and twice with dielectric-dependent PBE0, 6 runs (119 atoms): 256 to 928 s each on 16 vCPUs (AMD EPYC, Intel Xeon).", "melt and quench of the insulator on the channel with PET-MAD, 10 runs (292 atoms): 1,100 to 2,291 s each on 16 vCPUs (AMD EPYC).", "r²SCAN relaxation of the stack in the DFT code, 10 runs (388 atoms): 215 to 598 s each on 16 vCPUs (AMD EPYC, Intel Xeon)."]}